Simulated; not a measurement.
{"property": "XPS core-level shifts at a defect", "host": "β-Si₃N₄", "formula": "Si3N4", "space_group": "P6_3/m", "defect": "P on a site of Si next to a vacancy of Si", "symbol": "P_Si–v_Si(-3)", "charge": -3, "series": ["Core-level shifts of P in β-Si₃N₄", "Core-level shifts of the host's atoms around a guest on a site of Si next to a vacancy of Si in β-Si₃N₄"], "method": "Every value is calculated by DFT, and not measured, in the plane-wave PAW program VASP 6.6.1. The cell has 168 sites, on a lattice from r²SCAN in our DFT code, with one mean-value k-point, a cutoff of 410 eV and the PAW files N, P_GW and Si_GW. The start is the lowest state of this charge in an earlier search of many sites, shapes and spins, in r²SCAN and HSE06. Its relaxation is in the meta-GGA r²SCAN, as a closed shell. That state's bonds, charges and core levels are used to choose at most three atoms, within 5.5 Å of the defect. On that structure, r²SCAN, the screened hybrid HSE06 and the GGA PBEsol give each one's binding energy as the difference of two total energies (ΔSCF), without and with a whole core hole. Its electron leaves the cell, the valence electrons relax, and the atoms and the other core electrons are held. The hole has no spin, and there is no spin–orbit coupling. Such an energy holds a constant of the PAW file, so only its shift is given, from a reference in the same supercell. Our own code aligns each cell with the perfect one by its far atoms' core levels, and takes out the potential of a charged defect's images, as Kumagai and Oba's point charges (Phys. Rev. B 89, 195205) in the crystal's calculated static permittivity. Bader charges are from critic2, with the smooth valence density summed in the whole density's basins, so they can differ from all-electron ones. The warm-ups start from neutral atoms' density, which in a charged cell draws a harmless warning from VASP's mixer (BRMIX).", "definitions": "A positive shift is to a higher binding energy. It's that between two peaks of one sample, with one Fermi level, in the limit of few defects. A defect that moves the Fermi level also moves all the peaks together, which isn't counted. A charged defect's own potential is counted, with no screening by free carriers or by a nearby defect of the other sign. The initial-state part is from the Kohn–Sham core level in the ground state, and the screening part is the rest, which is negative where the electrons screen the hole better than at the reference. The final state is the one that an SCF with a closed shell reached, and there are no satellites, widths or intensities. Few atoms lie beside a dilute defect, so a shift doesn't show that its peak could be seen. A small v is a vacancy.", "lab_check": "This method missed its lab check, whose mark was a mean miss of 25%. On 36 shifts of a host's atom with one or two known bonds changed, r²SCAN's mean miss was 0.63 eV, or 56% of the measured shifts' mean size (59% in HSE06 and 52% in PBEsol). Of the 34 that were measured at 0.3 eV or more, it gave 33 the right sign and 1 almost no shift, but it gave the smaller shift of Si–H in silicon the wrong sign. All are lines of O, C, Si, Ge or As, so no metal's line was checked, and none was measured at a lone defect in a bulk crystal. They are of the same bond at a surface, at an interface or in a film, where its strain, screening and charge differ. Our shift was too large in 13 of the 14 where our defect was charged (mostly O–H), and too small in 15 of the 22 where it was neutral. On 6 shifts between two forms of a guest, mostly in heavily doped or implanted samples, r²SCAN's mean miss was 2.55 eV (89%), with every sign right. Most of that miss is from two shifts in SiO₂ between forms of opposite charge, which it made about 2.5 times too large.", "known_error": "In our tests in r²SCAN, a cell about twice as large moved 35 shifts at 16 charged defects by a mean 0.02 eV (1.5% of their mean size) and at most 0.08, and 12 shifts at 6 neutral ones by a mean 0.04 eV (6%) and at most 0.15, at a deep defect in silicon. A cutoff of 600 eV with harder PAW files for the light elements moved 20 shifts by a mean 0.01 eV (0.7%). Like atoms' core levels in the perfect cells differ by up to 0.04 eV, and mostly by under 0.01, so a shift of under 0.1 eV means little. Searching 61 defects again, with three times the random moves, found a lower state at 7 of their 183 stable charges (4%).", "notes": ["In our tests on a few gas molecules, the frozen core of this PAW file for P made P 2p shifts about 8% larger than all-electron ΔSCF's in PySCF."], "lines": [{"line": "P 2p", "atom": "P1", "which": "the defect's own P", "neighbours_in_r²SCAN": "4 N at 1.50 to 1.72 Å", "Bader_charge_in_r²SCAN_e": 3.43, "against": "the line of P_Si(+1) in the same crystal", "shift_eV": {"r²SCAN": -2.91, "HSE06": -2.92, "PBEsol": -2.81}, "agreement_between_methods": "The three methods agree on the sign. They span 0.11 eV, or 4% of their mean size.", "parts_in_r²SCAN_eV": {"initial_state": -2.9, "screening": -0.01}, "alignment_and_images_included_in_r²SCAN_eV": -1.79, "reference_sites_in_r²SCAN": [{"neighbours": "4 N at 1.65 to 1.66 Å", "Bader_charge_e": 3.45}]}, {"line": "N 1s", "atom": "N2", "which": "the N whose bonds the defect changes most, or one of several such, which is on or near a site of its own, 1.5 Å from the nearest part of the defect", "neighbours_in_r²SCAN": "1 P at 1.50 Å and 1 Si at 1.64 Å", "Bader_charge_in_r²SCAN_e": -2.14, "against": "the line of N on the same kind of site in the perfect crystal", "shift_eV": {"r²SCAN": -2.62, "HSE06": -2.68, "PBEsol": -2.53}, "shift_from_the_mean_line_of_all_its_sites_eV": {"r²SCAN": -2.92, "HSE06": -2.99, "PBEsol": -2.82}, "agreement_between_methods": "The three methods agree on the sign. They span 0.15 eV, or 6% of their mean size.", "parts_in_r²SCAN_eV": {"initial_state": -2.61, "screening": -0.01}, "alignment_and_images_included_in_r²SCAN_eV": -1.36, "reference_sites_in_r²SCAN": [{"share": 0.75, "neighbours": "3 Si at 1.73 to 1.74 Å", "Bader_charge_e": -2.31, "shift_from_the_mean_eV": 0.1}, {"is_this_atom's": true, "share": 0.25, "neighbours": "3 Si at 1.73 Å", "Bader_charge_e": -2.31, "shift_from_the_mean_eV": -0.3}]}, {"line": "N 1s", "atom": "N7", "which": "of the N at and around the defect, the one with the largest initial-state shift, which is on or near a site of its own, 1.9 Å from the nearest part of the defect", "neighbours_in_r²SCAN": "2 Si at 1.61 to 1.62 Å", "Bader_charge_in_r²SCAN_e": -2.22, "against": "the line of N on the same kind of site in the perfect crystal", "shift_eV": {"r²SCAN": -4.02, "HSE06": -4.06, "PBEsol": -3.86}, "shift_from_the_mean_line_of_all_its_sites_eV": {"r²SCAN": -3.92, "HSE06": -3.96, "PBEsol": -3.76}, "agreement_between_methods": "The three methods agree on the sign. They span 0.20 eV, or 5% of their mean size.", "parts_in_r²SCAN_eV": {"initial_state": -3.87, "screening": -0.15}, "alignment_and_images_included_in_r²SCAN_eV": -1.31, "reference_sites_in_r²SCAN": [{"is_this_atom's": true, "share": 0.75, "neighbours": "3 Si at 1.73 to 1.74 Å", "Bader_charge_e": -2.31, "shift_from_the_mean_eV": 0.1}, {"share": 0.25, "neighbours": "3 Si at 1.73 Å", "Bader_charge_e": -2.31, "shift_from_the_mean_eV": -0.3}]}], "structure_in_r²SCAN": {"shape": "One P lies between the sites, with 4 N at 1.50 to 1.72 Å. A 4-fold site of Si is empty, 2.12 Å from the P. A 4-fold site of Si is empty, 1.09 Å from the P. The two empty sites are 3.00 Å apart.", "largest_force_eV_per_Å": 0.03, "triplet_above_the_closed_shell_at_this_structure_and_k_point_eV": 4.61, "nearest_and_most_shifted_atoms": {"columns": "atom, x, y and z (Å from the defect's middle), Bader charge (e), and initial-state shift (eV; N 1s, P 2p and Si 2p) from its own site in the perfect crystal, or for one of the defect's own atoms from its reference", "rows": ["P1 0.512 0.079 -0.001 +3.43 -2.90", "N2 -0.914 0.546 -0.003 -2.14 -2.61", "N3 0.678 -1.635 0.000 -2.23 -1.00", "N4 1.423 0.500 -1.402 -2.23 -0.72", "N5 1.423 0.500 1.400 -2.23 -0.71", "N6 0.527 2.980 0.002 -2.23 -3.52", "N7 -2.053 -1.743 1.589 -2.22 -3.87", "N8 -2.053 -1.741 -1.589 -2.22 -3.86", "Si9 0.612 1.143 2.833 +3.08 -1.00", "Si10 0.612 1.146 -2.835 +3.08 -1.01", "Si11 -1.199 -1.261 -2.868 +3.08 -2.28", "Si12 -1.200 -1.263 2.870 +3.08 -2.29", "Si13 -2.257 1.486 -0.002 +3.10 -1.61", "Si14 1.290 -2.333 -1.478 +3.08 -1.00", "Si15 1.289 -2.332 1.479 +3.08 -0.99", "Si16 3.091 -0.036 -1.451 +3.08 -0.97", "Si17 -3.331 -2.725 -1.453 +3.07 -2.25", "Si18 -3.333 -2.727 1.467 +3.07 -2.25"]}, "references": {"P_Si(+1)": "One P lies on a 4-fold site of Si, with 4 N at 1.65 to 1.66 Å."}, "primitive_cell_Å": ["0.0000 0.0000 -2.9061", "3.8027 -6.5865 0.0000", "-7.6055 0.0000 0.0000"], "supercell_matrix": [[0, 2, 1], [0, 1, -1], [-4, -1, 0]], "nearest_image_Å": 13.2}, "run_times": ["r²SCAN relaxation in VASP, with core levels and a triplet's single point, 2 runs (167 to 168 atoms): 785 to 1,156 s each on 16 vCPUs (AMD EPYC).", "r²SCAN relaxation of the perfect cell in VASP, with core levels and Bader charges (168 atoms): 447 s on 16 vCPUs (AMD EPYC).", "r²SCAN single point in VASP, and its Bader charges in critic2, 3 runs (167 to 168 atoms): 211 to 277 s each on 16 vCPUs (AMD EPYC).", "r²SCAN single points without a core hole and with each, in VASP, from a semilocal warm-up, 3 runs (167 to 168 atoms): 357 to 967 s each on 16 vCPUs (AMD EPYC, Intel Xeon).", "HSE06 single point without a core hole, in VASP, from a semilocal warm-up, 3 runs (167 to 168 atoms): 534 to 939 s each on 16 vCPUs (AMD EPYC, Intel Xeon).", "HSE06 single point with a core hole, in VASP, from a semilocal warm-up, 6 runs (167 to 168 atoms): 680 to 873 s each on 16 vCPUs (AMD EPYC, Intel Xeon).", "PBEsol single points without a core hole and with each, in VASP, from a semilocal warm-up, 3 runs (167 to 168 atoms): 196 to 342 s each on 16 vCPUs (AMD EPYC, Intel Xeon).", "PBEsol single point without a core hole, in VASP, from a semilocal warm-up (168 atoms): 168 s on 16 vCPUs (AMD EPYC)."]}